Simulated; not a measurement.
{"formula": "ZrCrPt6", "space_group": "P4/mmm", "property": "orbital make-up of the electronic states", "method": {"name": "r²SCAN, with Löwdin's projections of the states", "program": "our DFT code", "known_error": "In our tests on 61 crystals, our DFT code and VASP agreed within 0.05 eV on a centre and 1 point on a share nine times in ten, but another choice of orbitals often changes a share by 10 to 60% of itself, and typically moves a centre by 0.1 eV, or by 0.3 for an early metal's d and 0.7 for a metal's p."}, "notes": ["Our DFT code projects the states on free atoms' orbitals, made orthogonal by Löwdin's method, and our own script averages over energy, so counts and shares are approximate.", "A shell's centre is the mean energy of the middle 80% of its filled states, over all its element's atoms, and its marks are the means around their 10% and 90% points. Its count includes its share of the bonds, so a formally empty shell has one too.", "Energies are from the Fermi level, and states are counted down to −12 eV, or −17 for Zr 4d and Cr 3d. A shell may have gaps between its marks, so its centre is a mean and needn't be a level. Weight in a distant band can pull a mark far out, and the centre too.", "Densities of states are of both spins, and are converged to about 5%, except beside narrow peaks and in dips. Those at the Fermi level are averaged over about 0.1 eV, so beside a steep edge they take in its tail.", "The rest of the states lies in shells that aren't named, such as most elements' outer s, or in no orbital, as between the atoms. Most metals' empty p shells aren't projected on, so their neighbours' counts and shares take in part of that weight.", "These states are calculated without spin–orbit coupling, which would split Pt 5d.", "The remaining notes are on the crystal's structure and ground state.", "r²SCAN puts the magnetic metals Cr, Fe and Co too low in energy beside many of their compounds, so one that has been made can seem unstable, most of all where that element is among its competing phases.", "r²SCAN can give a metal moments that are too large, or that the real one lacks, and can choose the wrong order."], "caution": "The crystal's structure or ground state is in some doubt; see the notes after the results.", "values": {"filled_shells": {"Zr 4d": {"electrons_per_atom": 2.9, "centre_eV": -3.76, "lower_mark_eV": -6.3, "upper_mark_eV": -0.9}, "Cr 3d": {"electrons_per_atom": 4.9, "centre_eV": -1.8, "lower_mark_eV": -5.0, "upper_mark_eV": -0.2}, "Pt 5d": {"electrons_per_atom": 8.9, "centre_eV": -3.57, "lower_mark_eV": -5.9, "upper_mark_eV": -1.1}}, "states_at_the_fermi_level_per_eV_per_atom": 0.9, "mean_states_per_eV_per_atom_in_ranges_from_the_fermi_level": {"−1.5 to 0 eV": 0.94, "−0.3 to 0 eV": 1.08, "0 to 0.3 eV": 0.64, "0 to 1.5 eV": 0.29}, "shares_at_the_fermi_level_percent": {"Pt 5d": 67, "Cr 3d": 20, "Zr 4d": 4, "the rest": 9}, "states_at_the_fermi_level_per_eV_per_atom_of_its_element": {"Zr 4d": 0.27, "Cr 3d": 1.45, "Pt 5d": 0.8}}, "structure": {"cell": {"a": 3.965, "c": 7.939}, "sites": [["Zr", "1a", 0, 0, 0], ["Cr", "1b", 0, 0, 0.5], ["Pt", "1c", 0.5, 0.5, 0], ["Pt", "1d", 0.5, 0.5, 0.5], ["Pt", "4i", 0, 0.5, 0.2537]], "relaxed_in": "r²SCAN", "starting_structure": "a calculated one from the Alexandria database"}, "ground_state": {"method": "r²SCAN", "program": "our DFT code", "energy_above_hull_meV_per_atom": 9, "magnetic_order": "antiferromagnetic", "kind_of_order_is_decided_in_this_method": false}, "notes_on_the_results": {"notes": ["Within 1.5 eV of the Fermi level the density of states, per eV and atom and averaged over about 0.1 eV, is highest (1.21) at −0.25 eV. Within 1.5 eV of the Fermi level it is lowest (0.087) at +1.10 eV.", "The remaining notes are on the crystal's structure and ground state.", "The magnetic order is undecided, since the lowest states are too close to rank with confidence."]}, "run_times": {"this_property": ["Our DFT code, r²SCAN single point with density of states (16 atoms, 243 k-points, 1,445-point k-mesh for the density of states, spin-polarised): 77 s on 16 vCPUs (AMD EPYC)."]}}